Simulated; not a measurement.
{"formula": "CdTe", "space_group": "F-43m", "property": "the electronic and static permittivities, Born charges and optical vibrations at Γ", "method": {"name": "the dielectric response, starting from the crystal as relaxed in revPBE+D3", "program": "our DFT code", "run_in": "revPBE+D3", "as_run": ["Our DFT code calculated the response to a field and the vibrations at Γ by perturbation theory in revPBE+D3, for the relaxed crystal. The k-mesh may be coarse for the vibrations. It wasn't refined further, since a small error in their forces would change the static permittivity by under 4%."], "by_quantity": ["birefringence: revPBE+D3, of the electrons alone, at long wavelengths; in size", "refractive index: revPBE+D3, of the electrons alone, at long wavelengths"], "in_general": "Perturbation theory gives the electronic permittivity and, except in most magnets, the Born charges. Where it can't take the ground state's functional, another stands in. Harmonic vibrations give the ions' part. Against measurements, r²SCAN's electronic permittivity was typically 5% off (HSE06's 2%), at worst 31% high or 66% low, and the top frequency 3%. Across 120 crystals, r²SCAN's static permittivity was typically 4% off below 20, and 21% above. Our DFT code gives the electrons' response and force constants. A repeat uses VASP. Our own scripts take slopes where runs give only forces or Berry phases, impose symmetry and sum rules, find the modes, and apply Gonze and Lee's formulas.", "caveats": ["In our tests r²SCAN's ε∞ was 7% above measurement in GaAs, but 29% in Cu₂O, whose band edge has d states."]}, "notes": ["Our DFT code calculated the response to a field and the vibrations at Γ by perturbation theory in revPBE+D3, for the relaxed crystal. The k-mesh may be coarse for the vibrations. It wasn't refined further, since a small error in their forces would change the static permittivity by under 4%."], "caution": "Some of these results are doubtful; see the notes after them.", "values": {"electronic_permittivity": 8.37, "static_permittivity": 11.1, "refractive_index": 2.893, "birefringence": 0, "lowest_optical_vibration_at_Γ_in_cm⁻¹": 145, "highest_vibration_at_Γ_without_the_longitudinal_shift_in_cm⁻¹": 145, "highest_vibration_at_Γ_with_the_longitudinal_shift_in_cm⁻¹": 167}, "structure": {"cell": {"a": 6.488}, "sites": [["Cd", "4a", 0, 0, 0], ["Te", "4c", 0.25, 0.25, 0.25]], "relaxed_in": "revPBE+D3", "starting_structure": "a measured one from the Crystallography Open Database"}, "notes_on_the_results": {"notes": ["Electronic permittivity ε∞, with the ions held: 8.37. Well below the gap and above the vibrations, the mean gives a refractive index of 2.893. In revPBE+D3, whose gaps are usually too narrow, the least direct gap is only 0.88 eV, so the index and the figures that follow from it may be too large. In our tests r²SCAN's ε∞ was 7% above measurement in GaAs, but 29% in Cu₂O, whose band edge has d states.", "Born charges in e, as means over directions: Cd +2.19, Te −2.19.", "Static permittivity, with the ions free and the cell held: 11.1. The ions' part comes from the vibration at 145 cm⁻¹, whose kinetic energy is 53% Cd and 47% Te.", "Optical vibrations at Γ, without the longitudinal shift, in cm⁻¹: 145* (×3). Those marked * are infrared-active. With the field that a long polar wave brings, the highest frequency in any direction is 167 cm⁻¹."], "on_the_method": {"caveats": ["In revPBE+D3, whose gaps are usually too narrow, the least direct gap is only 0.88 eV, so the index and the figures that follow from it may be too large."]}}, "run_times": {"this_calculation": ["Our DFT code, revPBE+D3 DFPT Γ-point phonons, permittivity and Born charges with their ground state (2 atoms, 7×7×7 k-mesh, 10×10×10 non-uniform k-mesh for the field's response in a reduced basis): 24 s on 4 vCPUs (Intel Xeon)."]}}